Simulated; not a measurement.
{"formula": "Ho2SiO5", "space_group": "P2_1/c", "property": "elastic stiffness", "method": {"name": "r²SCAN, from the stresses under strains of about 1% with the atoms relaxed, at 0 K", "program": "our DFT code", "known_error": "In our tests of r²SCAN on semiconductors and insulators without moments, the bulk modulus was typically 6% from the measured one (167 crystals), and the shear modulus 4%, mostly too high (57)."}, "notes": ["The constants are the independent ones, in Voigt's notation, with x along a and y in the plane of a and b.", "The first three moduli are a polycrystal's, as Hill's means of Reuss's and Voigt's bounds, and they give the sound speeds and the Debye temperature. The hydrostatic bulk modulus is a single crystal's, in the limit of zero pressure. The minimum conductivity is Cahill's estimate of what vibrations alone would carry in the same solid fully disordered, at high temperature, and isn't the crystal's.", "An elastically stable crystal can still have unstable vibrations.", "With 4f held in the core, any softening from those electrons' order or their response to a strain is left out. In our tests on 19 such crystals of trivalent lanthanides, eight of them elements, the bulk modulus was typically 4% from the measured one.", "The remaining notes are on the crystal's structure and ground state.", "A real form can lie above another if it is made at high pressure or temperature. DFT can also misrank two forms, as r²SCAN puts rutile above anatase, and hcp Co above bcc.", "Ho is calculated as trivalent, with its 4f electrons held in the core, so their moment and levels are left out. Its PAW file is pslibrary's, regenerated with an added f projector that was set by agreement with VASP.", "The gap in r²SCAN is usually too narrow, but the 4f levels that are left out, above all Pr's and Tb's, can really lie inside a wide gap, and make the real one narrower still."], "caution": "The crystal's structure or ground state is in some doubt; see the notes after the results.", "values": {"bulk_modulus_GPa": 154, "shear_modulus_GPa": 64.3, "young_modulus_GPa": 169, "poisson_ratio": 0.32, "elastically_stable": true, "elastic_constants_GPa": {"C11": 246, "C12": 124, "C13": 77.8, "C22": 259, "C23": 124, "C33": 251, "C44": 66.9, "C55": 54.9, "C66": 71.0, "C15": -14.1, "C25": 5.9, "C35": -18.0, "C46": -19.2}, "density_g_per_cm3": 7.41, "hydrostatic_bulk_modulus_GPa": 152, "bulk_modulus_bounds_GPa": [152, 157], "shear_modulus_bounds_GPa": [61.5, 67.2], "universal_anisotropy_index": 0.49, "bulk_over_shear_modulus": 2.4, "young_moduli_along_x_y_z_GPa": [180, 158, 183], "linear_compressibilities_along_x_y_z_per_TPa": [2.67, 1.29, 2.61], "longitudinal_sound_speed_km_per_s": 5.69, "transverse_sound_speed_km_per_s": 2.95, "mean_sound_speed_km_per_s": 3.3, "debye_temperature_K": 426, "minimum_lattice_thermal_conductivity_W_per_m_K": 1.2}, "structure": {"cell": {"a": 9.008, "b": 6.806, "c": 6.653, "beta": 105.77}, "sites": [["Ho", "4e", 0.0286, 0.125, 0.232], ["Ho", "4e", 0.3745, 0.139, 0.0573], ["Si", "4e", 0.2993, 0.5893, 0.0259], ["O", "4e", 0.1141, 0.1184, 0.9391], ["O", "4e", 0.1142, 0.6357, 0.9908], ["O", "4e", 0.2916, 0.0716, 0.3372], ["O", "4e", 0.3749, 0.0508, 0.7248], ["O", "4e", 0.3953, 0.7153, 0.5187]], "relaxed_in": "r²SCAN", "starting_structure": "a measured one from the Crystallography Open Database"}, "ground_state": {"method": "r²SCAN", "program": "our DFT code", "energy_above_hull_meV_per_atom": 11, "magnetic_order_without_4f_moments": "none"}, "notes_on_the_results": {"notes": ["The remaining notes are on the crystal's structure and ground state.", "The crystal lies 11 meV per atom above another structure of this formula, one built by analogy with a form of Dy₂SiO₅, in space group C2/c."]}, "run_times": {"this_property": ["Our DFT code, r²SCAN relaxation in a fixed cell for the elastic constants, 9 runs (32 atoms, 54 k-points): from 20 s (3 steps) to 44 s (5 steps) on 16 vCPUs, summing to 5.1 min."]}}